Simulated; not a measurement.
{"formula": "WO3", "space_group": "P-1", "property": "point defect", "of": {"defect": "F on O's site", "site": ["O", "2i", 0.2835, 0.2585, 0.731]}, "method": {"name": "HSE06 supercell at one k-point, with the atoms held where r²SCAN left them after a search in PBEsol, and corrected for its size", "program": "VASP 6.6.1, with our DFT code for the band gap and the permittivities, and pydefect 0.10.1 for the correction", "known_error": "Twenty donors' levels were 0.13 eV from measured ones on average, but the eight deeper than 0.1 eV were 0.3 off and the worst 1.2."}, "notes": ["Only the nearest neighbours are listed, so longer bonds may be left out.", "In such a compound of W, HSE06's gap may be too wide as well as too narrow, and the levels' depths err with it.", "The remaining notes are on the crystal's structure and ground state.", "The gap in r²SCAN is typically 20 to 30% too narrow, by our tests."], "caution": "Some of these results are doubtful; see the notes after them.", "values": {"host_band_gap_eV": 2.97, "stable_charges": [1, 0], "further_charges_may_be_stable": true, "transition_levels": [{"charges": "+1/0", "above_valence_band_eV": null, "below_conduction_band_eV": null}]}, "structure": {"cell": {"a": 7.361, "b": 7.525, "c": 7.734, "alpha": 89.02, "beta": 89.31, "gamma": 89.33}, "sites": [["W", "2i", 0.2429, 0.022, 0.284], ["W", "2i", 0.2488, 0.5244, 0.2167], ["W", "2i", 0.2514, 0.5292, 0.7192], ["W", "2i", 0.257, 0.0267, 0.7815], ["O", "2i", -0.0001, 0.9667, 0.2828], ["O", "2i", 0.0019, 0.4663, 0.7805], ["O", "2i", 0.2178, 0.5351, 0.4947], ["O", "2i", 0.2154, 0.0342, 1.0052], ["O", "2i", 0.2169, 0.2586, 0.276], ["O", "2i", 0.214, 0.7588, 0.7693], ["O", "2i", 0.2855, 0.7589, 0.2246], ["O", "2i", 0.2835, 0.2585, 0.731], ["O", "2i", 0.2823, 0.488, 0.9947], ["O", "2i", 0.2843, 0.9871, 0.5054], ["O", "2i", 0.4979, 0.4655, 0.282], ["O", "2i", 0.4996, 0.0331, 0.2153]], "relaxed_in": "r²SCAN", "starting_structure": "a measured one from the Crystallography Open Database"}, "ground_state": {"method": "r²SCAN", "program": "our DFT code", "energy_above_hull_meV_per_atom": 0, "magnetic_order": "none"}, "notes_on_the_results": {"notes": ["Charges from +1 to −1 were calculated, in a supercell of 64 atoms whose images lie 10.5 Å apart. There, at one mean-value k-point, away from Γ, VASP relaxed ten defect structures with PBEsol, and then, with r²SCAN, the best at each charge that the defect held. A relaxation stops, often at its first step in the second functional, once it is predicted to gain under 4 meV more in the first or 8 meV in the second, and that gain is counted. One that runs out of steps may have up to 50 meV left. The size correction (after Kumagai and Oba) uses a static permittivity of 11 to 79 by axis. Of three sites it is on the one that is lowest at a charge of +1, by 0.04 and 0.18 eV in PBEsol. Its other charges were started only there, and on another site its levels may differ. Of the twelve sites that O has, only three were calculated.", "VASP then ran HSE06 on two of the defect's structures and on the perfect cell, with the atoms held. Those are the states that were stable in r²SCAN or might become so, and the hybrid hasn't tested any other charge. The valence-band top is the perfect cell's highest level, moved by r²SCAN's step from its k-point to the true top, and the gap of 3.0 eV is HSE06's by our DFT code. These values leave out spin–orbit coupling, which narrows the ground state's gap by 0.05 eV.", "A carrier is widely spread in the hybrid. In so small a cell its exchange with itself and the size correction then make its level too deep, so that isn't settled.", "As the Fermi level rises through the gap, the defect's charge goes from +1 to 0. (+1/0) isn't settled, and came out 2.82 eV above the valence-band top and 0.15 eV below the conduction-band bottom. No negative state was found to be stable in the gap.", "Counting from the valence-band top, the study from r²SCAN's energies, in the same gap, has (+1/0) shallow, under 0.01 eV from the conduction-band bottom by a hydrogen-like model.", "At a charge of +1, it has 2 W at 2.06 to 2.10 Å, where O had 2 W at 1.79 to 2.05 Å. At a charge of 0, with one unpaired electron and 77% of the atoms' spin on seven W, it has 2 W at 2.05 to 2.12 Å, where O had 2 W at 1.79 to 2.05 Å.", "At a charge of 0 a carrier has a wide orbital, which in so small a cell gains up to 0.15 eV too much by exchange with itself, so it may be bound that much less.", "At a charge of −1 the extra electrons spread widely from each of the search's usual starting structures that settled in PBEsol, whose conduction band lies too low. So four distorted starting structures were relaxed again at a k-point where that band lies 0.35 eV higher. None gave a settled structure with those electrons localised in the gap. A DX centre isn't ruled out."]}, "run_times": {"this_property": ["Our DFT code, r²SCAN single point (32 atoms, 3×3×3 k-mesh): 17 s on 4 vCPUs (Intel Xeon 6975P-C).", "Our DFT code, HSE06 single point (32 atoms, 3×3×3 k-mesh): 2.1 min on 32 vCPUs (AMD EPYC).", "Our DFT code, r²SCAN single point with band energies (32 atoms, 48 k-points, bands at 4 k-points): 31 s on 16 vCPUs (Intel Xeon).", "Our DFT code, r²SCAN DFPT Γ-point phonons, permittivity and Born charges with their ground state (32 atoms, 36 k-points, further k-points of its own for the field's response): 4.0 min on 16 vCPUs (AMD EPYC).", "pydefect, finite-size charge corrections, 12 runs: 2 to 3 s each on 4 vCPUs, summing to 25 s.", "Its runs, timed or not, include those on the perfect crystal, and the semilocal search for the defect's structures."]}}